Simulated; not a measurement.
{"material": "amorphous Sb₃₂Si₁₃Te₅₅", "nominal_atomic_percent": {"Sb": 32.0, "Si": 13.0, "Te": 55.0}, "how_its_cells_were_made": "A learned potential (a NEP) cooled 6 melts of about 100 atoms (starting temperature 1200 K) at 0.7 K/ps, under 0.3 GPa, and another, PET-MAD, annealed them. VASP, in r²SCAN+rVV10 without spin, then relaxed each glass's atoms and volume at 0 K. The melts were cooled under a load, which was chosen to bring six trial glasses near their measured densities. So fast a quench leaves more disorder than a real glass has, and the composition may really crystallise or unmix.", "cell": "Number 3 of 6. One cell's values scatter about the glass's.", "atoms_in_the_cell": {"Sb": 32, "Si": 13, "Te": 55}, "structure": {"method": "A learned potential's quench, last relaxed in r²SCAN+rVV10 by our DFT code.", "cubic_cell_side_angstrom": 15.21, "positions_angstrom": {"Sb": [[1.66, 14.69, 12.01], [6.8, 2.8, 14.82], [7.65, 11.05, 3.67], [14.03, 10.52, 7.21], [7.64, 11.15, 14.78], [14.59, 1.43, 9.24], [12.1, 11.61, 0.4], [12.17, 8.37, 6.5], [2.03, 8.06, 13.17], [11.76, 1.64, 4.59], [6.96, 8.45, 13.9], [13.8, 13.13, 10.17], [5.66, 10.57, 7.99], [0.37, 7.79, 2.99], [4.05, 2.17, 14.13], [1.3, 11.39, 0.67], [6.28, 4.99, 12.95], [13.94, 6.0, 9.89], [3.53, 14.55, 14.25], [3.48, 5.34, 6.98], [4.12, 1.45, 3.48], [8.89, 5.31, 11.63], [1.27, 0.18, 0.67], [10.75, 9.42, 11.0], [3.57, 10.16, 3.66], [3.27, 10.81, 10.06], [14.31, 13.73, 5.52], [13.23, 3.07, 12.78], [2.67, 14.0, 2.86], [6.82, 0.35, 9.69], [14.81, 5.31, 1.46], [10.94, 12.98, 2.68]], "Si": [[6.23, 9.48, 11.61], [9.26, 4.64, 4.13], [5.32, 8.39, 6.65], [10.6, 13.24, 14.13], [7.68, 12.01, 7.09], [8.1, 1.75, 3.54], [3.28, 1.51, 8.58], [3.95, 6.45, 0.66], [14.66, 10.86, 11.11], [9.56, 1.34, 12.17], [12.8, 5.4, 4.8], [11.8, 6.94, 3.24], [3.28, 3.2, 10.2]], "Te": [[0.65, 11.56, 3.39], [0.23, 9.2, 9.33], [12.68, 3.56, 9.21], [10.27, 3.51, 13.4], [3.45, 11.49, 6.17], [4.14, 8.17, 10.86], [4.02, 8.92, 15.01], [5.73, 3.39, 10.58], [1.19, 2.28, 7.33], [7.8, 9.08, 9.69], [12.7, 9.26, 3.6], [0.55, 13.27, 8.21], [9.74, 7.6, 13.16], [1.29, 0.22, 4.8], [9.14, 11.99, 12.48], [9.34, 0.19, 5.1], [13.06, 14.84, 2.92], [13.8, 2.41, 0.1], [14.38, 6.6, 6.33], [12.14, 6.05, 0.93], [2.46, 5.42, 14.09], [2.81, 8.14, 6.56], [14.71, 13.28, 14.83], [9.29, 1.92, 9.74], [9.81, 9.89, 0.86], [13.13, 9.7, 12.69], [8.7, 13.55, 8.75], [12.7, 0.33, 7.07], [11.59, 15.01, 12.54], [5.37, 1.19, 7.21], [11.37, 7.13, 9.29], [13.87, 5.82, 12.72], [15.21, 8.83, 0.33], [1.35, 2.37, 11.68], [14.3, 3.67, 3.75], [2.87, 2.9, 1.36], [2.97, 6.35, 2.95], [9.92, 3.03, 2.23], [9.39, 10.47, 6.14], [9.29, 7.05, 3.49], [6.26, 5.57, 1.0], [6.09, 6.22, 7.65], [7.0, 3.71, 4.75], [10.85, 4.38, 6.13], [6.6, 13.18, 5.13], [6.38, 0.45, 2.19], [2.24, 5.4, 9.53], [3.57, 14.56, 9.89], [6.05, 8.61, 4.21], [5.28, 11.71, 1.92], [11.9, 11.62, 8.68], [5.4, 11.87, 11.74], [1.61, 11.35, 12.39], [7.43, 0.4, 13.11], [9.32, 14.37, 0.8]]}}, "density": {"method": "The volume that VASP's r²SCAN+rVV10 gave after the learned potential's quench.", "known_error": "It was about 4% under the measured density in 32 chalcogenide glasses and films.", "g_per_cm3": 5.32}, "thermal_conductivity": {"method": "Calculated by the harmonic theory of Allen and Feldman, in r²SCAN+rVV10 without spin, by our plane-wave PAW DFT code. That relaxed the cell's atoms again at its volume, to 0.003 eV/Å, and found its force constants by perturbation theory, at 300 eV and Γ. They were interpolated to 4×4×4 wavevectors, with the long-ranged forces of the Born charges. A mode's diffusivity sums its couplings to the others by the heat flux, and we gave that sum's delta function a Gaussian's standard deviation of 0.3 meV, which is four spacings of the lower half of the modes. The modes have Bose–Einstein statistics, and the structure is frozen at every temperature. Anharmonicity, the long free paths of sound waves, any electrons' heat and a film's interfaces are left out.", "known_error": "It usually reads low, and it failed its check on changes. For about 35 chalcogenide glasses and films at room temperature, it gave a median of about 0.75 of the measured value, and 0.6 to 1.15 for eight in ten. Most bulk selenides read about 0.7, as did Ge₂Sb₂Te₅, the best-measured film, while one laboratory's films and two Te-rich glasses mostly read high. It followed the changes among bulk Ge–Ga–Se glasses, but among like tellurides it did worse than assuming none. Other temperatures are unchecked, and many such glasses soften or crystallise below 600 K.", "at_300_k_w_per_m_k": 0.13, "along_x_y_and_z_at_300_k_w_per_m_k": [0.131, 0.139, 0.12], "by_temperature_w_per_m_k": {"100 K": 0.123, "150 K": 0.127, "200 K": 0.129, "250 K": 0.13, "300 K": 0.13, "400 K": 0.131, "500 K": 0.131, "600 K": 0.131}}, "dielectric_response": {"method": "Perturbation theory in r²SCAN+rVV10 by our DFT code, on one shifted k-point, with the ions' part from the harmonic modes at Γ. One soft mode can dominate that part in a cell.", "known_error": "These weren't checked against measurements, and defect levels in a quenched cell's gap can inflate them. In 99 chalcogenide cells the electronic constant was a median 6% above that of a method in VASP, and the static one 9%. In this cell, the program warned that the k-points may be too few for this response.", "electronic_dielectric_constant": 15.2, "static_dielectric_constant": 29.3, "mean_born_charges_e": {"Sb": 2.34, "Si": 1.93, "Te": -1.82}}, "run_times": ["r²SCAN+rVV10 relaxation, perturbation theory with a field and Allen–Feldman sums in our DFT code (100 atoms): 2,921 s on 16 vCPUs (AMD EPYC)."]}